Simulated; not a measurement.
{"formula": "Ba2ZnTeO6", "space_group": "Fm-3m", "property": "surface energy and band edges", "of": {"face": "(1 1 0)", "termination": "2 O, with Ba2ZnTeO2 at 1.37 Å beneath it as cut"}, "method": {"name": "r²SCAN on a slab, with HSE06 for the band edges that are marked so", "program": "dft", "known_error": "In our tests on ten faces, ionisation energies were on average 0.4 eV off in HSE06 and 0.8 in r²SCAN, and up to 1.1 and 1.7 too low (MgO), and seven faces' affinities 0.3 and 0.4 eV off on average, and up to 0.9 and 1.2; the surface energy is untested."}, "notes": ["The band edges are the crystal's own, and leave out the face's states in the gap.", "The cut parts a slightly buckled plane of atoms, and a face that ends in the whole plane can have very different values.", "The cut breaks 25.6 Ba–O (2.88 Å) and 8.5 Zn–O (2.13 Å) bonds per nm², for the two new faces together.", "The slab is bare and stoichiometric. A learned potential (PET-OMat) chose its cut and starting positions, from which r²SCAN relaxed it, with its middle held. A reconstruction may have been missed.", "The values leave out spin–orbit coupling.", "The remaining notes are on the crystal's structure and ground state.", "The gap of an oxide of Zn, Cd, In or tetravalent Sn in r²SCAN is often half the real one."], "structure": {"cell": {"a": 8.148}, "sites": [["Ba", "8c", 0.25, 0.25, 0.25], ["Zn", "4a", 0, 0, 0], ["Te", "4b", 0.5, 0.5, 0.5], ["O", "24e", 0.2617, 0, 0]], "relaxed_in": "r²SCAN", "starting_structure": "a calculated one from the Materials Project", "slab": {"atoms": 60, "thickness_A": 17.3, "surface_cell": {"a": 5.76, "b": 8.15, "gamma": 90.0}}}, "values": {"surface_energy_J_per_m2": 1.07, "ionisation_energy_eV": 6.57, "electron_affinity_eV": 5.01, "ionisation_energy_hse06_eV": 7.35, "electron_affinity_hse06_eV": 4.73, "gap_at_face_eV": 1.11, "filled_surface_states_above_valence_top_eV": 0.45, "tensile_surface_stress_averaged_over_directions_N_per_m": 0.7, "outer_atoms_move_out_from_slab_middle_A": {"O": -0.13}}, "ground_state": {"method": "r²SCAN", "program": "dft", "energy_above_hull_meV_per_atom": 0, "magnetic_order": "none"}, "run_times": {"this_property": ["The learned potential PET-OMat, first guess at the structure, which DFT may not use (10 atoms): 10 s on 4 vCPUs (AMD EPYC).", "The learned potential PET-OMat, screening and relaxations of candidate slabs, 3 runs (at most 128 atoms): from 49 s (1 face) to 6.8 min (7 faces) on 16 vCPUs, summing to 8.6 min.", "r²SCAN relaxation in a fixed cell, 8 runs (cell with vacuum): from 13 s (30 atoms, 9 k-points, 4 steps) to 73 s (100 atoms, 6 k-points, 7 steps) on 16 vCPUs (AMD EPYC), summing to 3.7 min.", "r²SCAN single point, 6 runs (cell with vacuum): from 19 s (50 atoms, 25 k-points) to 50 s (100 atoms, 12 k-points) on 16 vCPUs (AMD EPYC), summing to 2.8 min.", "r²SCAN single point, 11 runs: from 12 s (10 atoms, 96 k-points) to 67 s (50 atoms, 16 k-points, cell with vacuum) on 4 vCPUs (AMD EPYC), summing to 5.8 min.", "r²SCAN single point with band energies, 4 runs (cell with vacuum): from 35 s (50 atoms, 25 k-points, bands at 17 k-points) to 2.1 min (100 atoms, 12 k-points, bands at 18 k-points) on 16 vCPUs (AMD EPYC), summing to 4.5 min.", "r²SCAN single point with band energies (10 atoms, 4×4×4 k-mesh, bands at 1 k-point): 6 s on 4 vCPUs (AMD EPYC).", "HSE06 single point (10 atoms, 4×4×4 k-mesh): 10 s on 16 vCPUs (AMD EPYC).", "HSE06 single point, 4 runs (cell with vacuum): from 2.3 min (30 atoms, 9 k-points) to 23 min (60 atoms, 6 k-points) on 16 vCPUs (AMD EPYC), summing to 36 min.", "Together these used 15 vCPU-hours.", "These runs were for 4 cuts of its faces together."]}}